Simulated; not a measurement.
{"formula": "Li2W2O7", "space_group": "P-1", "property": "Bader charges", "method": {"name": "r²SCAN, with Bader's analysis of the density", "program": "our DFT code", "known_error": "In our tests on over 100 crystals, our DFT code's and VASP's mean charges of an element differed by 0.01 e in the median, and by about 0.3 e at most, in perchlorates, where our DFT code's match a calculation with all the electrons."}, "notes": ["Sites are numbered by element in the order of the structure's list, and are given only where an element's atoms differ by 0.05 e or more.", "A Bader charge is not an oxidation state: in a salt it's usually smaller, and in an alloy it also counts how the atoms share the space.", "Our own script averages the atoms' charges, and gives any maximum of the density on a bond between two like atoms of a non-metal or metalloid to those atoms.", "The values leave out spin–orbit coupling.", "The remaining notes are on the crystal's structure and ground state.", "In a wide-gap oxide of Ti, V, Nb, Ta, Mo or W, the gap in r²SCAN is typically 0 to 15% below the measured edge of absorption, by our tests."], "values": {"mean_charges_e": {"Li": 0.91, "W": 3.08, "O": -1.14}, "charges_of_unlike_sites_e": {"O1": -1.19, "O2": -1.02, "O3": -1.12, "O4": -1.22, "O5": -1.18, "O6": -1.11, "O7": -1.15}, "mean_basin_volumes_Å3": {"Li": 3.3, "W": 9.2, "O": 15.3}}, "structure": {"cell": {"a": 5.06, "b": 7.05, "c": 8.33, "alpha": 69.66, "beta": 77.45, "gamma": 84.83}, "sites": [["Li", "2i", 0.1409, 0.5024, 0.2667], ["Li", "2i", 0.3094, 0.2393, 0.9046], ["W", "2i", 0.1873, 0.9508, 0.3354], ["W", "2i", 0.3017, 0.7465, 0.822], ["O", "2i", 0.0497, 0.1065, 0.1323], ["O", "2i", 0.0798, 0.7119, 0.3679], ["O", "2i", 0.1789, 0.5216, 0.8201], ["O", "2i", 0.1801, 0.9144, 0.5749], ["O", "2i", 0.353, 0.2523, 0.2999], ["O", "2i", 0.3554, 0.6868, 0.0362], ["O", "2i", 0.4608, 0.0622, 0.766]], "relaxed_in": "r²SCAN", "starting_structure": "a measured one from the Crystallography Open Database"}, "ground_state": {"method": "r²SCAN", "program": "our DFT code", "energy_above_hull_meV_per_atom": 0, "magnetic_order": "none"}, "notes_on_the_results": {"notes": ["The basins leave out 3% of the cell, where the density is under 0.001 electrons per bohr³."]}, "run_times": {"this_property": ["Our DFT code, r²SCAN single point with Bader charges (22 atoms, 160 k-points): 14 s on 16 vCPUs (AMD EPYC)."]}}